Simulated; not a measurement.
{"material": "amorphous Sn₆₅Zn₂₃Si₁₂ oxide", "family": "amorphous oxide semiconductors", "design": {"base": "Sn", "second": "Zn", "second_percent": 23, "third": "Si", "third_percent": 12, "fourth": null, "fourth_percent": 0}, "nominal_atomic_percent": {"O": 63.9, "Si": 4.33, "Sn": 23.47, "Zn": 8.3}, "method": "One cell of this glass, which learned potentials quenched from the melt and DFT then relaxed. One cell's values scatter about the glass's. Springs kept the hot anions from pairing. So fast a quench leaves more disorder than a real glass has, and the composition may really crystallise or unmix. VASP then calculated the cells in r²SCAN+rVV10 at one k-point, without spin. A cell counts as relaxed if no force is over 0.15 eV/Å. A learned potential proposes how the ions follow a strain or a field, and directions in which it slides are pinned. That can leave one cell's modulus a fifth too high. The moduli are Voigt's averages, an upper bound. Neighbours are counted within 1.32 times the cation's usual distance to its three nearest anions, and their means are over the cations. The mean bond length averages each kind of bond's median. The formation energy is from the elements' crystals and molecules, whose runs had their own cutoff and k-meshes, with no correction. The electrons' responses are plain r²SCAN's. The spectrum is of independent electrons on a finer mesh, with the empty bands raised by HSE06's shift. Tauc's line is fitted where α is 30,000 to 200,000 per cm, and no gap is given where it ends well below the cells' lowest transitions. The index is at 633 nm, from ε∞ in a finite field, with that spectrum's dispersion.", "check_against_measurements": {"summary": "Against measurements on dense films and bulk glasses of oxides and oxynitrides, this method's mean error, and its root-mean-square error in a change, were: density 1% low and 5% (45 cases); Young's modulus 18% low and 21% (29 cases); index 1% high and 3% (34 cases); dielectric constant κ 3% low and 37% (76 cases); Tauc gap 13% low and 23% (31 cases, and 1 with no value). Over amorphous materials of all sorts, they were 1% high and 2% for 50 bond lengths, and 1% high and 13% for 53 coordination numbers. No formation energy or thermal conductivity was compared.", "properties": {"density": {"bar": "met", "least_change_taken_as_resolved": "12%"}, "Young's modulus": {"bar": "missed, with an error in a change of 21% (23% among films), against a bar of 11% and 64% for predicting no change", "least_change_taken_as_resolved": "26%"}, "refractive index": {"bar": "missed, with an error in a change of 4.1% among films, against a bar of 3.5% and 19% for predicting no change", "least_change_taken_as_resolved": "7%"}, "dielectric constant κ": {"bar": "missed, with an error in a change of 37% (45% among films), against a bar of 15% and 90% for predicting no change", "least_change_taken_as_resolved": "57%"}, "mean bond length": {"bar": "missed, with an error in a change of 2.7% among films, against a bar of 2% and 22% for predicting no change", "least_change_taken_as_resolved": "4%"}, "mean coordination number": {"bar": "missed, with an error in a change of 13% (15% among films), against a bar of 10% and 69% for predicting no change", "least_change_taken_as_resolved": "17%"}}}, "atoms_in_the_cell": {"O": 64, "Si": 5, "Sn": 23, "Zn": 8}, "density_g_per_cm3": 5.678, "youngs_modulus_gpa": 111.845, "mean_coordination": 5.194, "mean_bond_length_angstrom": 2.006, "formation_energy_ev_per_atom": -1.872, "bulk_modulus_gpa": 82.654, "shear_modulus_gpa": 43.879, "failures": [], "structure_from_the_learned_potential": {"cubic_cell_side_angstrom": 10.903, "positions_angstrom": {"O": [[10.346, 9.188, 8.701], [2.296, 7.001, 6.143], [9.137, 7.508, 2.347], [10.205, 1.451, 5.755], [6.474, 1.086, 1.734], [5.848, 5.088, 8.963], [5.203, 7.084, 3.792], [1.08, 2.418, 1.194], [9.641, 0.693, 10.214], [3.671, 5.04, 4.416], [2.973, 2.092, 9.662], [3.877, 4.396, 7.107], [5.425, 0.332, 10.203], [10.507, 9.496, 0.488], [8.629, 1.193, 7.797], [10.787, 5.632, 0.482], [8.915, 5.12, 2.797], [2.994, 7.212, 8.688], [7.852, 2.983, 4.209], [6.766, 8.936, 5.557], [1.288, 6.088, 2.754], [1.819, 5.029, 9.68], [5.637, 3.211, 0.504], [0.441, 8.97, 2.864], [3.007, 9.656, 9.225], [7.441, 2.023, 10.13], [5.799, 4.691, 2.966], [7.235, 0.618, 5.617], [2.826, 8.443, 3.791], [5.118, 10.624, 4.136], [7.542, 9.906, 8.781], [7.897, 9.691, 0.921], [8.754, 7.438, 10.323], [4.238, 9.499, 0.862], [8.712, 4.893, 9.986], [8.281, 10.046, 3.701], [3.567, 1.535, 1.679], [3.949, 6.357, 0.574], [10.851, 3.184, 8.949], [8.212, 3.021, 1.533], [7.923, 3.781, 7.192], [4.732, 7.897, 6.679], [0.86, 0.661, 8.404], [10.181, 0.556, 2.398], [2.076, 2.707, 3.622], [2.949, 1.723, 6.589], [0.166, 6.279, 7.917], [0.99, 9.357, 6.737], [4.718, 2.321, 4.711], [1.471, 3.9, 6.714], [1.985, 7.844, 0.293], [1.833, 10.614, 0.499], [10.31, 3.161, 3.383], [3.052, 4.173, 1.496], [6.813, 6.049, 0.58], [3.451, 9.976, 5.9], [5.455, 10.502, 7.518], [9.15, 9.667, 6.198], [1.418, 0.089, 4.457], [5.778, 7.928, 9.458], [6.114, 5.224, 5.558], [5.739, 2.145, 7.357], [10.607, 7.515, 5.107], [7.868, 7.235, 7.684]], "Si": [[5.272, 5.524, 4.246], [2.469, 2.714, 1.974], [6.942, 2.305, 0.774], [7.887, 10.076, 5.218], [8.778, 3.508, 3.006]], "Sn": [[6.388, 8.633, 7.573], [2.893, 8.72, 7.331], [3.525, 0.478, 10.651], [5.928, 4.2, 7.237], [1.036, 9.048, 4.752], [8.333, 2.27, 6.004], [5.197, 4.955, 1.137], [8.933, 9.476, 10.126], [6.625, 0.842, 8.666], [8.814, 6.088, 1.021], [3.103, 3.372, 5.409], [2.233, 5.642, 7.658], [0.265, 1.521, 3.938], [1.894, 5.816, 0.838], [7.26, 6.343, 9.435], [10.647, 5.097, 9.439], [1.741, 2.383, 8.162], [4.717, 8.751, 4.731], [0.144, 0.753, 0.621], [10.346, 10.784, 7.339], [4.727, 0.73, 5.992], [9.455, 9.454, 2.278], [3.936, 8.054, 10.323]], "Zn": [[1.042, 9.132, 9.958], [10.391, 6.508, 3.487], [6.093, 10.205, 0.948], [2.417, 6.502, 4.223], [9.868, 7.581, 6.961], [5.088, 1.357, 3.028], [2.177, 9.058, 1.906], [9.161, 2.399, 9.303]]}}, "structure_relaxed_by_dft": {"cubic_cell_side_angstrom": 10.891, "positions_angstrom": {"O": [[10.328, 9.168, 8.684], [2.298, 7.002, 6.133], [9.109, 7.513, 2.344], [10.206, 1.448, 5.752], [6.484, 1.082, 1.743], [5.836, 5.069, 8.958], [5.21, 7.078, 3.778], [1.078, 2.423, 1.184], [9.603, 0.706, 10.199], [3.672, 5.035, 4.407], [2.984, 2.095, 9.651], [3.87, 4.395, 7.096], [5.422, 0.327, 10.195], [10.495, 9.484, 0.479], [8.617, 1.187, 7.794], [10.768, 5.63, 0.479], [8.905, 5.124, 2.806], [2.992, 7.205, 8.678], [7.845, 2.963, 4.208], [6.759, 8.918, 5.547], [1.279, 6.078, 2.744], [1.826, 5.026, 9.676], [5.616, 3.2, 0.512], [0.436, 8.963, 2.863], [3.014, 9.651, 9.216], [7.416, 2.033, 10.113], [5.808, 4.676, 2.966], [7.212, 0.616, 5.62], [2.824, 8.438, 3.787], [5.118, 10.61, 4.122], [7.529, 9.884, 8.768], [7.884, 9.672, 0.918], [8.746, 7.416, 10.309], [4.235, 9.479, 0.878], [8.705, 4.857, 9.946], [8.291, 10.062, 3.7], [3.568, 1.533, 1.679], [3.952, 6.353, 0.576], [10.848, 3.178, 8.941], [8.205, 3.033, 1.526], [7.923, 3.774, 7.186], [4.725, 7.882, 6.669], [0.863, 0.659, 8.422], [10.173, 0.566, 2.377], [2.071, 2.706, 3.619], [2.944, 1.717, 6.585], [0.168, 6.274, 7.906], [0.993, 9.366, 6.735], [4.723, 2.326, 4.712], [1.462, 3.901, 6.696], [1.981, 7.835, 0.292], [1.832, 10.61, 0.508], [10.303, 3.172, 3.385], [3.053, 4.174, 1.501], [6.812, 6.023, 0.58], [3.448, 9.971, 5.888], [5.441, 10.486, 7.513], [9.138, 9.658, 6.196], [1.418, 0.091, 4.439], [5.767, 7.899, 9.441], [6.114, 5.228, 5.565], [5.721, 2.139, 7.362], [10.602, 7.504, 5.112], [7.86, 7.216, 7.675]], "Si": [[5.276, 5.518, 4.242], [2.468, 2.713, 1.972], [6.935, 2.304, 0.775], [7.874, 10.065, 5.213], [8.766, 3.509, 3.006]], "Sn": [[6.38, 8.614, 7.563], [2.892, 8.721, 7.326], [3.524, 0.479, 10.645], [5.92, 4.184, 7.23], [1.039, 9.04, 4.749], [8.328, 2.258, 6.0], [5.189, 4.946, 1.143], [8.917, 9.454, 10.113], [6.621, 0.832, 8.66], [8.806, 6.083, 1.027], [3.093, 3.365, 5.396], [2.234, 5.642, 7.646], [0.259, 1.52, 3.921], [1.891, 5.811, 0.836], [7.255, 6.318, 9.424], [10.64, 5.093, 9.425], [1.745, 2.382, 8.157], [4.713, 8.741, 4.719], [0.142, 0.763, 0.592], [10.337, 10.776, 7.343], [4.724, 0.729, 5.982], [9.447, 9.452, 2.268], [3.936, 8.043, 10.318]], "Zn": [[1.039, 9.111, 9.941], [10.364, 6.506, 3.494], [6.084, 10.191, 0.962], [2.406, 6.488, 4.212], [9.845, 7.577, 6.951], [5.094, 1.368, 3.028], [2.182, 9.058, 1.909], [9.124, 2.445, 9.286]]}}, "run_times": ["melt and quench on the learned potential PET-MAD-S 1.6 (with VASP's single points, to correct its pressure), 6 runs (97 to 102 atoms): 1,987 to 4,977 s each on 16 vCPUs (AMD EPYC, Intel Xeon).", "r²SCAN+rVV10 relaxation in VASP, 6 runs (97 to 102 atoms): 606 to 1,525 s each on 16 vCPUs (AMD EPYC, Intel Xeon).", "r²SCAN response to a field in VASP, 4 runs (97 to 102 atoms): 1,547 to 2,581 s each on 16 vCPUs (AMD EPYC, Intel Xeon).", "r²SCAN+rVV10 force constants in VASP, 4 runs (97 to 102 atoms): 1,718 to 1,903 s each on 16 vCPUs (AMD EPYC, Intel Xeon).", "r²SCAN+rVV10 elastic constants in VASP, 6 runs (97 to 102 atoms): 2,121 to 3,631 s each on 16 vCPUs (AMD EPYC, Intel Xeon).", "HSE06 levels in VASP, 4 runs (97 to 102 atoms): 248 to 733 s each on 16 vCPUs (AMD EPYC, Intel Xeon).", "r²SCAN optical spectrum in VASP, 4 runs (97 to 102 atoms): 1,648 to 2,258 s each on 16 vCPUs (AMD EPYC)."]}